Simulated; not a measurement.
{"formula": "SnO2Se2Cl8", "space_group": "C2/c", "property": "effective masses", "method": {"name": "r²SCAN+rVV10 without spin–orbit coupling or phonons, as the bare bands' conductivity masses, averaged over each edge's carriers at 300 K", "program": "The DFT code and BoltzTraP2 26.3.1"}, "notes": ["A carrier's mass is the harmonic mean over directions.", "The distance to the next band is the least at one k-point, among the states within 0.1 eV of the edge.", "Coordinates of k are in the reciprocal axes of the conventional cell.", "The remaining notes are on the crystal's structure and ground state.", "In a crystal of molecules, the gap in r²SCAN+rVV10 was typically 35 to 45% narrower than by G₀W₀ in our tests."], "caution": "Some of these results are doubtful; see the notes after them.", "values": {"electron_mass_mₑ": 1.1, "electron_masses_by_direction_mₑ": {"along b": 0.77, "normal to the ab plane": 0.99, "along a": 2.8}, "electron_density_of_states_mass_mₑ": 1.2, "effective_density_of_conduction_states_at_300_K_per_cm3": 3.2e+19, "conduction_bottom_at": "Γ", "distance_to_the_next_conduction_band_eV": 0.13, "hole_mass_mₑ": 4.7, "hole_masses_by_direction_mₑ": {"at 4° from [10−1]": 2.6, "along b": 7.7, "at 24° from the normal to the bc plane": 8.3}, "hole_density_of_states_mass_mₑ": 6.1, "effective_density_of_valence_states_at_300_K_per_cm3": 3.7e+20, "valence_top_at": "near k = (0.74, 0, −0.23)", "distance_to_the_next_valence_band_eV": 0.0}, "structure": {"cell": {"a": 9.008, "b": 9.114, "c": 16.204, "beta": 94.36}, "sites": [["Sn", "4e", 0, 0.1966, 0.25], ["O", "8f", 0.0001, 0.0169, 0.3371], ["Se", "8f", 0.1597, 0.0666, 0.8684], ["Cl", "8f", 0.0102, 0.366, 0.3617], ["Cl", "8f", 0.0661, 0.2488, 0.9329], ["Cl", "8f", 0.2378, 0.0606, 0.4772], ["Cl", "8f", 0.2681, 0.1631, 0.2578]], "relaxed_in": "r²SCAN+rVV10", "starting_structure": "a calculated one from the Materials Project"}, "ground_state": {"method": "r²SCAN+rVV10", "program": "dft", "energy_above_hull_meV_per_atom": 0, "magnetic_order": "none"}, "notes_on_the_results": {"on_the_method": {"known_error": "We have no test on crystals of molecules or on bands as narrow as its holes', whose masses depend strongly on the functional, and whose real carriers often hop as small polarons."}}, "run_times": {"this_property": ["r²SCAN+rVV10 single point with band energies, 6 runs (26 atoms, 16 k-points): from 18 s (bands at 30 k-points) to 70 s (bands at 320 k-points) on 16 vCPUs, summing to 3.6 min.", "r²SCAN+rVV10 single point with band energies (26 atoms, 16 k-points, bands at 1 k-point): 34 s on 4 vCPUs (Intel Xeon).", "BoltzTraP2, band interpolation and Boltzmann transport (26 atoms, 14 bands, 575 irreducible k-points): 17 s on 4 vCPUs (AMD EPYC).", "Together these used 61 vCPU-minutes."]}}